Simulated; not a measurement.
{"formula": "InTi5Se2S6", "space_group": "C2/m", "property": "magnetic moments under pressure", "method": {"name": "r²SCAN, from cells of slightly less and more volume with the shape and atoms relaxed, at 0 K", "program": "dft", "known_error": "In our tests of r²SCAN on three strongly magnetic metals, the net moment's fall with pressure was within 12% of the measured one in two of them, but three times too small in YFe₂, and in 29 crystals whose d ln m/d ln V was 1 or more, another meta-GGA found no magnetic order in half, and typically differed by a factor of two in the rest."}, "notes": ["The remaining notes are on the crystal's structure and ground state.", "Without a U, r²SCAN can turn an insulating sulfide or selenide with moments into a metal, as r²SCAN did GaV₄S₈ in our tests, though most such metals had no gap in HSE06 either.", "r²SCAN can give a metal moments that are too large, or that the real one lacks, and can choose the wrong order."], "caution": "The crystal's structure or ground state is in some doubt; see the notes after the results.", "values": {"log_moment_slope_with_log_volume": 3.6, "hydrostatic_bulk_modulus_GPa": 62.7}, "structure": {"cell": {"a": 17.992, "b": 3.475, "c": 8.992, "beta": 105.57}, "sites": [["In", "2a", 0, 0, 0], ["Ti", "2d", 0, 0.5, 0.5], ["Ti", "4i", 0.1662, 0, 0.4928], ["Ti", "4i", 0.2074, 0, 0.8494], ["Se", "4i", 0.4153, 0, 0.6882], ["S", "4i", 0.078, 0, 0.6572], ["S", "4i", 0.2581, 0, 0.3319], ["S", "4i", 0.3372, 0, 0.0092]], "relaxed_in": "r²SCAN", "starting_structure": "a calculated one, made by putting other elements into a structure from the Materials Project or the Crystallography Open Database and relaxing it with the learned potential PET-OMat"}, "ground_state": {"method": "r²SCAN", "program": "dft", "energy_above_hull_meV_per_atom": 38, "magnetic_order": "antiferromagnetic", "kind_of_order_is_decided_in_this_method": false}, "notes_on_the_results": {"notes": ["With 2% less and more volume (steps of 0.02 in ln V), and the shape and atoms relaxed, in the same magnetic order, the pressure changes by +1.32 and −1.19 GPa, which is a bulk modulus of 62.7 GPa. Each 1% of volume changes a by 0.36%, b by 0.30% and c by 0.38%, and the angles too.", "The integral of the spin density's size, which is 0.18 μB per atom, changes by −6.83% when squeezed and by +7.59% when stretched, so d ln m/d ln V is 3.60.", "The remaining notes are on the crystal's structure and ground state.", "The magnetic order is undecided, since the lowest states are too close to rank with confidence."]}, "run_times": {"this_property": ["r²SCAN relaxation in a fixed cell, 7 runs (28 atoms, 180 k-points, spin-polarised): from 74 s (3 steps) to 3.9 min (4 steps) on 16 vCPUs, summing to 17 min."]}}